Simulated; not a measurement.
{"formula": "Sc2Ru2Al", "space_group": "Immm", "property": "orbital make-up of the electronic states", "method": {"name": "r²SCAN, with Löwdin's projections of the states", "program": "our DFT code", "known_error": "In our tests on 61 crystals, our DFT code and VASP agreed within 0.05 eV on a centre and 1 point on a share nine times in ten, but another choice of orbitals often changes a share by 10 to 60% of itself, and typically moves a centre by 0.1 eV, or by 0.3 for an early metal's d and 0.7 for a metal's p."}, "notes": ["Our DFT code projects the states on free atoms' orbitals, made orthogonal by Löwdin's method, and our own script averages over energy, so counts and shares are approximate.", "A shell's centre is the mean energy of the middle 80% of its filled states, over all its element's atoms, and its marks are the means around their 10% and 90% points. Its count includes its share of the bonds, so a formally empty shell has one too.", "Energies are from the Fermi level, and states are counted down to −12 eV, or −17 for Sc 3d and Al 3p. A shell may have gaps between its marks, so its centre is a mean and needn't be a level. Weight in a distant band can pull a mark far out, and the centre too.", "Densities of states are of both spins, and are converged to about 5%, except beside narrow peaks and in dips. Those at the Fermi level are averaged over about 0.1 eV, so beside a steep edge they take in its tail.", "The rest of the states lies in shells that aren't named, such as most elements' outer s, or in no orbital, as between the atoms. Most metals' empty p shells aren't projected on, so their neighbours' counts and shares take in part of that weight.", "The d shell of Sc is wide enough to take in part of the neighbours' states, so its weight in the filled states and at the Fermi level can be too high."], "values": {"filled_shells": {"Sc 3d": {"electrons_per_atom": 1.7, "centre_eV": -2.04, "lower_mark_eV": -4.0, "upper_mark_eV": -0.5}, "Ru 4d": {"electrons_per_atom": 7.6, "centre_eV": -2.15, "lower_mark_eV": -3.7, "upper_mark_eV": -0.7}, "Al 3p": {"electrons_per_atom": 2.2, "centre_eV": -2.95, "lower_mark_eV": -4.4, "upper_mark_eV": -0.8}}, "states_at_the_fermi_level_per_eV_per_atom": 0.63, "mean_states_per_eV_per_atom_in_ranges_from_the_fermi_level": {"−1.5 to 0 eV": 0.95, "−0.3 to 0 eV": 0.75, "0 to 0.3 eV": 0.53, "0 to 1.5 eV": 0.75}, "shares_at_the_fermi_level_percent": {"Ru 4d": 53, "Sc 3d": 24, "Al 3p": 8, "the rest": 15}, "states_at_the_fermi_level_per_eV_per_atom_of_its_element": {"Sc 3d": 0.38, "Ru 4d": 0.83, "Al 3p": 0.26}}, "structure": {"cell": {"a": 4.054, "b": 5.569, "c": 7.777}, "sites": [["Sc", "4i", 0, 0, 0.2922], ["Ru", "4g", 0, 0.2753, 0], ["Al", "2b", 0, 0.5, 0.5]], "relaxed_in": "r²SCAN", "starting_structure": "a calculated one from the Alexandria database"}, "ground_state": {"method": "r²SCAN", "program": "our DFT code", "energy_above_hull_meV_per_atom": 95, "magnetic_order": "none"}, "notes_on_the_results": {"notes": ["Within 1.5 eV of the Fermi level the density of states, per eV and atom and averaged over about 0.1 eV, is highest (1.63) at −1.25 eV. It stays above half of that from −2.38 to −0.98 eV, which reaches beyond those 1.5 eV. Within 1.5 eV of the Fermi level it is lowest (0.52) at +0.15 eV."]}, "run_times": {"this_property": ["Our DFT code, r²SCAN single point with density of states (5 atoms, 11×11×11 k-mesh, 20×20×20 k-mesh for the density of states): 36 s on 16 vCPUs (Intel Xeon)."]}}